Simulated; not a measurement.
{"formula": "LaY7O12", "space_group": "C2/c", "property": "point defect", "of": {"defect": "La on Y's site", "site": ["Y", "8f", 0.2194, 0.2513, 0.721]}, "method": {"name": "DD-RSH-CAM supercell at one k-point, with the atoms held where r²SCAN left them after a search in PBEsol, and corrected for its size", "program": "VASP 6.6.1, with our DFT code for the band gap and the permittivities, and pydefect 0.10.1 for the correction", "known_error": "This sort of defect wasn't checked systematically, but donors' levels deeper than 0.1 eV were 0.4 eV from measured ones on average, and anion vacancies' 0.2 eV."}, "notes": ["In our tests on nine oxides of Zn, Cd or main-group metals, DD-RSH-CAM's gap was always wider than the measured one, by 0.7 eV on average. So this gap may be too wide, and levels may lie nearer one edge or both than is given.", "The remaining notes are on the crystal's structure and ground state.", "The gap in r²SCAN is typically 20 to 30% too narrow, by our tests."], "caution": "Some of these results are doubtful; see the notes after them.", "values": {"host_band_gap_eV": 6.92, "stable_charges": null, "transition_levels": [{"charges": "+2/0", "above_valence_band_eV": null, "below_conduction_band_eV": null}, {"charges": "0/-1", "above_valence_band_eV": 6.14, "below_conduction_band_eV": 0.78}, {"charges": "-1/-2", "above_valence_band_eV": 6.85, "below_conduction_band_eV": 0.07}]}, "structure": {"cell": {"a": 15.083, "b": 10.706, "c": 10.697, "beta": 134.75}, "sites": [["La", "4a", 0, 0, 0], ["Y", "4b", 0, 0.5, 0], ["Y", "4e", 0, 0.2235, 0.25], ["Y", "4e", 0, 0.7151, 0.25], ["Y", "8f", 0.2194, 0.2513, 0.721], ["Y", "8f", 0.2463, 0.4982, 0.5269], ["O", "8f", 0.0967, 0.3718, 0.4577], ["O", "8f", 0.1067, 0.1333, 0.7555], ["O", "8f", 0.1278, 0.3584, 0.0296], ["O", "8f", 0.1333, 0.1453, 0.2381], ["O", "8f", 0.1407, 0.404, 0.7699], ["O", "8f", 0.1463, 0.107, 0.5146]], "relaxed_in": "r²SCAN", "starting_structure": "an ordered model of a disordered alloy, made by putting other elements into a structure from the Materials Project or the Crystallography Open Database and relaxing it with the learned potential PET-OMat"}, "ground_state": {"method": "r²SCAN", "program": "our DFT code", "energy_above_hull_meV_per_atom": 13, "magnetic_order": "none"}, "notes_on_the_results": {"notes": ["Charges from +2 to −2 were calculated, in a supercell of 80 atoms whose images lie 10.7 Å apart. There, at one mean-value k-point, away from Γ, VASP relaxed 17 defect structures with PBEsol, and then, with r²SCAN, the best at each charge that the defect held. A relaxation stops, often at its first step in the second functional, once it is predicted to gain under 4 meV more in the first or 8 meV in the second, and that gain is counted. One that runs out of steps may have up to 50 meV left. The size correction (after Kumagai and Oba) uses a static permittivity of 13.7 to 13.8 by axis. Of three sites it is on the one that is lowest at a charge of 0, by 0.01 and 0.09 eV in PBEsol. Its other charges were started only there, and on another site its levels may differ. Of the five sites that Y has, only three were calculated.", "VASP then ran DD-RSH-CAM on five of the defect's structures and on the perfect cell, with the atoms held. Those are the states that were stable in r²SCAN or might become so, and the hybrid hasn't tested any other charge. The valence-band top is the perfect cell's highest level, moved by r²SCAN's step from its k-point to the true top, and the gap of 6.9 eV is DD-RSH-CAM's by our DFT code. DD-RSH-CAM's share of exact exchange falls from 100% at short range to 26% at long range, which is the inverse of the crystal's electronic permittivity, and is half way between at 0.3 Å.", "The study in r²SCAN has these doubts. A hole traps itself beside it by 0.63 eV, and in the perfect crystal by 0.56 eV, so the defect hardly binds it, and the energy and levels at a charge of +1 aren't counted. The hybrid ran only on its structures, so a level beside a charge of +1 isn't settled here either.", "As the Fermi level rises through the gap, the defect's charge seems to go from +2 to 0, then −1, then −2. (+2/0) isn't settled, and came out 1.38 eV above the valence-band top and 5.54 eV below the conduction-band bottom. It takes more than one electron at once, but there the charge +1 lies 0.03 eV higher, so near that a negative U isn't shown. (0/−1) lies 6.14 eV above the valence-band top and 0.78 eV below the conduction-band bottom. (−1/−2) lies 6.85 eV above the valence-band top and 0.07 eV below the conduction-band bottom.", "Counting from the valence-band top, the study from r²SCAN's energies, in HSE06's gap of 5.6 eV, has (+1/0) at 0.63 eV; (0/−1) at 5.10 eV. That puts (+1/0) 4.94 eV and (0/−1) 0.47 eV below HSE06's conduction-band bottom. That study's energy at a charge of +1 isn't plain r²SCAN's, whose self-interaction tends to spread a carrier. The trapped hole's energy is taken from its orbital, as calculated in the same structure without that carrier. Not all of that study's levels are settled.", "At a charge of 0, it has 6 O at 2.32 to 2.48 Å, where Y had 6 O at 2.23 to 2.38 Å. At a charge of −1, with one unpaired electron and 76% of the atoms' spin on two La and two Y, it has 6 O at 2.33 to 2.53 Å, where Y had 6 O at 2.23 to 2.38 Å. At a charge of −2, it has 6 O at 2.34 to 2.56 Å, where Y had 6 O at 2.23 to 2.38 Å. At a charge of +2, it has 6 O at 2.32 to 2.40 Å, where Y had 6 O at 2.23 to 2.38 Å, and one O atom has moved 1.1 Å off its site.", "At a charge of +2, DD-RSH-CAM leaves a force of 1.1 eV/Å, net of any in the perfect cell, on an atom, so that state might gain up to some tenths of an eV by relaxing. With self-interaction taken out, the study in r²SCAN traps a hole 0.63 eV from the valence-band top, at a charge of +1. Methods can differ by half an eV or more on such a carrier, even on one structure.", "Where La has a partly filled d or f shell, its levels are less sure, since its structures and spins are r²SCAN's, and a hybrid too can misplace such a shell. Much of the conduction-band bottom lies on La, whose 4f levels r²SCAN misplaces, so the defect's levels are less sure than usual. That near the conduction-band bottom, and at so high a charge, (−1/−2) may not lie in the gap at all, given the error of the correction for the cell's size.", "An electron that might trap itself beside it wasn't sought. This La has its usual valence at a charge of 0, so at −2 the last electrons may be trapped on the host's atoms beside it. This La has no valence electron left to give once the defect's charge is 0, so at +2 the further holes are on the host's atoms, some of which may have formed a new bond. Only the nearest neighbours are listed, so longer bonds may be left out."]}, "run_times": {"this_property": ["Our DFT code, r²SCAN DFPT permittivity and Born charges with their ground state (40 atoms, 24 k-points, further k-points of its own for the field's response): 39 s on 16 vCPUs (AMD EPYC).", "Our DFT code, RPA@r²SCAN dielectric matrix at one q-point with its ground state (40 atoms, 1 k-point, 2,559 empty bands, 100 eV screening cutoff): 77 s on 16 vCPUs (AMD EPYC).", "Our DFT code, DD-RSH-CAM single point (40 atoms, 2×2×2 k-mesh): 3.0 min on 16 vCPUs (AMD EPYC).", "Our DFT code, DD-RSH-CAM's screened stand-in single point with band energies (40 atoms, 2×2×2 k-mesh, bands at 3 k-points): 4.9 min on 16 vCPUs (AMD EPYC).", "Our DFT code, r²SCAN single point (40 atoms, 24 k-points): 9 s on 16 vCPUs (AMD EPYC).", "Our DFT code, HSE06 single point with band energies (40 atoms, 2×2×2 k-mesh, bands at 3 k-points): 4.6 min on 16 vCPUs (AMD EPYC).", "Our DFT code, r²SCAN single point with band energies (40 atoms, 32 k-points, bands at 4 k-points): 17 s on 16 vCPUs (AMD EPYC).", "Our DFT code, r²SCAN DFPT Γ-point phonons, permittivity and Born charges with their ground state (40 atoms, 24 k-points, further k-points of its own for the field's response): 3.0 min on 16 vCPUs (AMD EPYC).", "pydefect, finite-size charge corrections, 26 runs: 2 to 6 s each on 4 vCPUs, summing to 68 s.", "Its runs, timed or not, include those on the perfect crystal, and the semilocal search for the defect's structures."]}}